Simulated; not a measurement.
{"conductor": "Co (hcp)", "space_group": "P6_3/mmc (194)", "shape": "a free-standing (0001) film", "atoms_in_the_bare_cut's_repeat": "Co6", "cover_on_the_upper_face": "O", "nominal_thickness_nm_at_PBEsol's_lattice": 1.19, "series": ["The (0001) films of Co (hcp), with O on the upper face", "Covers on the 1.19 nm (0001) film of Co (hcp)"], "about": "The ballistic conductance counts the channels that are open along the current, with the atoms at rest. It's the most that this perfect periodic structure could pass, with ideal contacts, and isn't a resistivity: a real line conducts far less once it's longer than a mean free path, and roughness can scatter its surface's states most.", "method": "Plane-wave PAW DFT in VASP, in PBEsol, r²SCAN and RPBE, at 450 eV, with the datasets O and Co, about 13 Å of vacuum and no dipole correction. The structure is PBEsol's, and in r²SCAN and RPBE it's scaled evenly to that method's own bulk volume, without being relaxed again. The self-consistent run, which gives the work function, has a Gaussian smearing of 0.06 eV, and k-points that span 60 Å or more. In its fixed potential we took the bands and their slopes at 209 k-points in PBEsol. Our own script then continued each level linearly across its cell of that mesh, found the chemical potential at 300 K, and averaged the number of open channels over the electrons' energies. The bulk's values are calculated likewise, along the same direction. The nominal thickness is that of a layer that holds the conductor's atoms at the bulk's mean volume for an atom. The adsorption energy is over the bare film and half of a molecule of O2, at 0 K and with no zero-point energy, so a negative one binds. 1 fΩ m² is 10⁻¹⁵ Ω m², and one quantum is 77.5 µS.", "structure_found_by": "It's a flat cut through the crystal. It keeps PBEsol's bulk lattice along its plane, in the shortest repeat. PBEsol relaxed all its atoms, both as cut and from a shaken start with no symmetry. The shaken one ended no lower, to within 4 meV, so PBEsol then relaxed the other. Longer repeats and other packings weren't searched, so it needn't be the lowest form, and a real film might reconstruct or break up. One O atom in each 2 of those repeats was then set on the upper face at 6 places in turn, and the whole film was shaken and relaxed in PBEsol. Those ended up to 0.09 eV apart, and PBEsol relaxed the lowest, in any symmetry that it nearly had and that cost it no energy. It did the same for the next that was over 0.02 eV higher, and this is the lower of the two. Other coverages, other orders and starts beneath the face weren't tried. The cover has one atom in every 2 repeats of the bare film, or 9.6 per nm². It's perfectly ordered, so it changes the bands but scatters nothing. Its atoms lie 2.5 Å apart, in rows that are 4.3 Å apart and run at 60° to [11-20] and 30° to [1-100]. PBEsol's relaxation has 0.1 eV of smearing, and k-points that span 40 Å or more. With those it also tried a start with parallel moments and one with mixed signs. As in the bulk, it was relaxed with moments, and the lowest state was kept. The other methods start from its moments. Each method's final run also started from larger moments, whose state is taken, with no further relaxation, if it's over 3 meV lower. Another magnetic order may be lower still. The bare film, with which it's compared, is magnetic.", "tests": "Our sums gave free electrons' exact conductance within 1% in one, two and three dimensions, but they can miscount at a node or a small gap, usually upwards, unless the mesh there is very fine. Several metals' bulk conductances are within about 1% of those that a second code, our DFT code, gave by another method, and CoSi's and CuAl2's within 3%. A finer mesh moved most tested bulks' by at most about 1%. In seven films, of Cu, Ru, Mo, NiAl, MoP, CoSi and NbAs, a cutoff of 600 eV, 5 Å more vacuum, denser k-points or a finer mesh for the bands moved r²SCAN's conductance by at most 1.1%, its excess energy by 0.4% and its work function by 0.03 eV (0.7%). ", "lab_check": "The conductance hasn't been checked against measurements. The work functions missed our check, on 24 clean faces of ten elements, in films of 1.5 nm or more, against Derry, Kern and Worth's recommended values (as arXiv:1902.07811 quotes them). On average r²SCAN's were 0.28 eV (5.9%) off, PBEsol's 0.20 eV (4.2%) and RPBE's 0.41 eV (8.7%), mostly too low, where our mark was 5%. Their changes between faces were 38 to 43% off, against a mark of 35%, though about 89% had the right sign.", "doubts": ["Some of these results are doubtful; see the notes after them."], "results": {"PBEsol": {"ballistic_conductance_along": {"[11-20]": {"in_quanta_of_2e2_over_h_per_nm_of_width": 13.4, "per_area_of_the_cross_section_per_fOhm_m2": 0.873, "the_bulk's_per_fOhm_m2": 1.12, "over_the_bulk's": 0.782, "over_the_bare_film's": 0.725, "quanta_with_the_chemical_potential_shifted_by_eV": {"-0.2": 12.9, "-0.1": 13.5, "+0.1": 14.0, "+0.2": 14.1}, "percent_in_the_up_spin": 39, "conductivity_over_the_bulk's_if_all_states_had_one_lifetime": 0.572}, "[1-100]": {"in_quanta_of_2e2_over_h_per_nm_of_width": 15.1, "per_area_of_the_cross_section_per_fOhm_m2": 0.984, "the_bulk's_per_fOhm_m2": 1.09, "over_the_bulk's": 0.905, "over_the_bare_film's": 0.836, "quanta_with_the_chemical_potential_shifted_by_eV": {"-0.2": 14.0, "-0.1": 14.6, "+0.1": 15.9, "+0.2": 16.1}, "percent_in_the_up_spin": 41, "conductivity_over_the_bulk's_if_all_states_had_one_lifetime": 0.651}}, "density_of_states_at_the_chemical_potential_per_eV_and_atom_of_the_conductor": 0.952, "the_bulk's_density_of_states": 0.832, "mean_of_the_two_faces'_work_functions_eV": 5.56, "adsorption_energy_eV_per_atom": -2.52, "moments_in_the_atoms'_spheres_muB": {"least": 0.06, "most": 1.71, "sum": 18.69}}, "r²SCAN": {"lengths_scaled_by": 1.0093, "ballistic_conductance_along": {"[11-20]": {"in_quanta_of_2e2_over_h_per_nm_of_width": 11.4, "per_area_of_the_cross_section_per_fOhm_m2": 0.736, "the_bulk's_per_fOhm_m2": 1.06, "over_the_bulk's": 0.694, "over_the_bare_film's": 0.733, "quanta_with_the_chemical_potential_shifted_by_eV": {"-0.2": 11.6, "-0.1": 11.4, "+0.1": 12.0, "+0.2": 12.8}, "percent_in_the_up_spin": 46, "conductivity_over_the_bulk's_if_all_states_had_one_lifetime": 0.564}, "[1-100]": {"in_quanta_of_2e2_over_h_per_nm_of_width": 12.3, "per_area_of_the_cross_section_per_fOhm_m2": 0.795, "the_bulk's_per_fOhm_m2": 1.03, "over_the_bulk's": 0.773, "over_the_bare_film's": 0.826, "quanta_with_the_chemical_potential_shifted_by_eV": {"-0.2": 12.5, "-0.1": 12.1, "+0.1": 13.3, "+0.2": 14.4}, "percent_in_the_up_spin": 48, "conductivity_over_the_bulk's_if_all_states_had_one_lifetime": 0.666}}, "density_of_states_at_the_chemical_potential_per_eV_and_atom_of_the_conductor": 0.514, "the_bulk's_density_of_states": 0.786, "mean_of_the_two_faces'_work_functions_eV": 5.53, "adsorption_energy_eV_per_atom": -2.37, "moments_in_the_atoms'_spheres_muB": {"least": 0.09, "most": 1.95, "sum": 21.76}}, "RPBE": {"lengths_scaled_by": 1.0247, "ballistic_conductance_along": {"[11-20]": {"in_quanta_of_2e2_over_h_per_nm_of_width": 13.0, "per_area_of_the_cross_section_per_fOhm_m2": 0.828, "the_bulk's_per_fOhm_m2": 1.07, "over_the_bulk's": 0.777, "over_the_bare_film's": 0.752, "quanta_with_the_chemical_potential_shifted_by_eV": {"-0.2": 12.6, "-0.1": 12.2, "+0.1": 12.7, "+0.2": 13.5}, "percent_in_the_up_spin": 39, "conductivity_over_the_bulk's_if_all_states_had_one_lifetime": 0.56}, "[1-100]": {"in_quanta_of_2e2_over_h_per_nm_of_width": 14.3, "per_area_of_the_cross_section_per_fOhm_m2": 0.911, "the_bulk's_per_fOhm_m2": 1.04, "over_the_bulk's": 0.879, "over_the_bare_film's": 0.85, "quanta_with_the_chemical_potential_shifted_by_eV": {"-0.2": 13.8, "-0.1": 13.3, "+0.1": 14.3, "+0.2": 15.1}, "percent_in_the_up_spin": 41, "conductivity_over_the_bulk's_if_all_states_had_one_lifetime": 0.648}}, "density_of_states_at_the_chemical_potential_per_eV_and_atom_of_the_conductor": 1.04, "the_bulk's_density_of_states": 0.903, "mean_of_the_two_faces'_work_functions_eV": 5.31, "adsorption_energy_eV_per_atom": -1.97, "moments_in_the_atoms'_spheres_muB": {"least": 0.09, "most": 1.78, "sum": 20.03}}}, "agreement_on_the_conductance_per_area": {"[11-20]": {"range_across_methods_as_percent_of_their_mean": 17, "it_is": "below the bulk's in every method"}, "[1-100]": {"range_across_methods_as_percent_of_their_mean": 21, "it_is": "below the bulk's in every method"}}, "inside_the_film": {"about": "In PBEsol. The shares of the conductance along [11-20] weigh each state by its projections on the atoms' spheres, which favour d orbitals.", "layers": 6, "spacings_of_the_top_layers_in_the_bulk_and_here_A": [[1.981, 1.986], [1.981, 1.995], [1.981, 1.963]], "the_cover": {"atoms_per_nm2": 9.6, "height_over_the_conductor's_highest_atom_A": 1.05, "bonds_within_1.25_times_its_shortest_A": {"Co": [1.8, 1.8, 1.81]}, "percent_of_the_conductance": 2.1}, "percent_of_the_conductance_by_layer_from_the_top": [["Co2", 18.3], ["Co2", 13.5], ["Co2", 15.2], ["Co2", 17.6], ["Co2", 14.4], ["Co2", 18.8]]}, "structure_in_PBEsol": {"repeat_A": [[3.681, 2.1252, 0.0], [-1.227, 2.1252, 0.0]], "currents'_directions": {"[11-20]": [1.0, 0.0, 0.0], "[1-100]": [0.0, -1.0, 0.0]}, "atoms_A": [["Co", 2.428, 1.43, 7.54], ["Co", 1.202, 0.722, 9.465], ["Co", 2.425, 1.428, 11.479], ["Co", 1.2, 0.721, 13.436], ["Co", 2.441, 1.437, 15.425], ["Co", 1.165, 0.7, 17.381], ["Co", 3.655, 3.555, 7.539], ["Co", 2.426, 2.845, 9.46], ["Co", 3.656, 3.556, 11.469], ["Co", 2.43, 2.848, 13.438], ["Co", 3.665, 3.561, 15.439], ["Co", 2.467, 2.869, 17.454], ["O", 2.399, 1.413, 18.502]], "their_moments_muB": [1.69, 1.6, 1.58, 1.56, 1.71, 1.43, 1.69, 1.6, 1.56, 1.58, 1.58, 1.01, 0.05]}, "notes_on_the_results": {"doubts": ["Of the bare film. A start with moments didn't settle or gave no result, so a lower magnetic state may be missed."]}, "run_times": ["PBEsol relaxation of a bulk crystal, in VASP, 2 runs (2 atoms): 19 to 57 s each on 16 vCPUs (AMD EPYC).", "PBEsol bands of a bulk crystal, in VASP (2 atoms): 169 s on 16 vCPUs (AMD EPYC).", "r²SCAN relaxation of a bulk crystal, in VASP, 2 runs (2 atoms): 47 to 175 s each on 16 vCPUs (AMD EPYC).", "r²SCAN bands of a bulk crystal, in VASP (2 atoms): 511 s on 16 vCPUs (AMD EPYC).", "RPBE relaxation of a bulk crystal, in VASP, 2 runs (2 atoms): 31 to 58 s each on 16 vCPUs (AMD EPYC).", "RPBE bands of a bulk crystal, in VASP (2 atoms): 154 s on 16 vCPUs (AMD EPYC).", "PBEsol relaxation of a film, in VASP, 13 runs (6 to 13 atoms): 86 to 4,207 s each on 16 vCPUs (AMD EPYC, Intel Xeon).", "PBEsol single point of a film, in VASP, 11 runs (6 to 13 atoms): 64 to 1,733 s each on 16 vCPUs (AMD EPYC, Intel Xeon).", "PBEsol bands of a film, in VASP, 2 runs (6 to 13 atoms): 345 to 2,195 s each on 16 vCPUs (AMD EPYC).", "PBEsol single point of a bulk crystal, in VASP (2 atoms): 36 s on 16 vCPUs (AMD EPYC).", "r²SCAN bands of a film, in VASP, 2 runs (6 to 13 atoms): 558 to 3,488 s each on 16 vCPUs (Intel Xeon).", "r²SCAN single point of a film, in VASP, 4 runs (6 to 13 atoms): 718 to 4,134 s each on 16 vCPUs (AMD EPYC, Intel Xeon).", "r²SCAN single point of a bulk crystal, in VASP (2 atoms): 75 s on 16 vCPUs (AMD EPYC).", "RPBE bands of a film, in VASP, 2 runs (6 to 13 atoms): 264 to 1,696 s each on 16 vCPUs (AMD EPYC, Intel Xeon).", "RPBE single point of a film, in VASP, 4 runs (6 to 13 atoms): 218 to 1,268 s each on 16 vCPUs (AMD EPYC).", "RPBE single point of a bulk crystal, in VASP (2 atoms): 36 s on 16 vCPUs (AMD EPYC).", "PBEsol relaxation of a film, in VASP, which ended unfinished (13 atoms): 7,275 s on 16 vCPUs (AMD EPYC).", "single point or bands in VASP, with no result: 8,242 s on 16 vCPUs (AMD EPYC).", "PBEsol relaxation of a molecule, in VASP, 2 runs (2 atoms): 14 to 30 s each on 16 vCPUs (AMD EPYC).", "PBEsol single point of a molecule, in VASP (2 atoms): 14 s on 16 vCPUs (AMD EPYC).", "r²SCAN relaxation of a molecule, in VASP, 2 runs (2 atoms): 24 to 63 s each on 16 vCPUs (AMD EPYC).", "r²SCAN single point of a molecule, in VASP (2 atoms): 34 s on 16 vCPUs (AMD EPYC).", "RPBE relaxation of a molecule, in VASP, 2 runs (2 atoms): 17 to 28 s each on 16 vCPUs (AMD EPYC).", "RPBE single point of a molecule, in VASP (2 atoms): 13 s on 16 vCPUs (AMD EPYC)."]}